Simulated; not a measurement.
{"step": "NH3* + O* → NH2* + OH*", "face": "D0₂₃-ZrAl₃(110)", "about": "Part of a network of reactions for the thermal atomic layer deposition of ZrAl3 on itself. The slab was cut from the crystal at rev-vdW-DF2's lattice (a = 4.007, c = 17.296 Å), and is 8.6 Å thick, with its lowest 57% of atoms held and Al outermost. In rev-vdW-DF2 it had the lowest surface energy of 26 endings of 5 low-index faces that aren't polar, each in its smallest cell, at chemical potentials midway between those of the film's equilibria with its two neighbouring solids. In rev-vdW-DF2's tests of this slab with Cl, CO and an adatom, a finer k-mesh than the energies' moved an energy of adsorption by up to 0.03 eV (1.9%), a wider cell (where the site was the same) by 0.01 eV (0.7%), and more held layers by 0.05 eV (3.6%), where the percentages are of those energies' mean size. The film is taken to be this form of the crystal, though it may grow in another, or be amorphous.", "method": "Plane-wave PAW DFT in our DFT code. rev-vdW-DF2 made the structures and vibrations, from starts that learned potentials proposed, and r²SCAN+rVV10, optB88-vdW and RPBE are single points on those structures. optB88-vdW is close kin to rev-vdW-DF2, so their agreement shows little, and RPBE has no dispersion, so it binds large fragments too weakly. A star marks what is adsorbed. Each fragment is alone in its cell on a clean face, where a film that grows is crowded and rough. Energies are electronic, with no zero-point energy unless they say so. The slab is Al66Zr18, with its lowest 48 atoms held, in a cell of 1.47 nm² by 25 Å, with a dipole correction. Its k-mesh is 2×2 shifted for structures and 3×3 shifted for energies, which are extrapolated from a Gaussian smearing of 0.2 eV. Each energy had a search for lower electronic states. rev-vdW-DF2's also tested for a magnet, and the other methods have spin only where it found one. Wavenumbers are with the slab held still, so by the reduced mass the stretch of a bond to one of its atoms is too low, by up to about half where that atom is much the lighter. Reactants and products are each at their lowest found, and apart, from runs that aren't among those timed here. Atoms count as bonded within 1.22 times the sum of their covalent radii plus 0.1 Å, and hollows of different stacking aren't told apart.", "search": "The learned potential PET-MAD began 18 scans and 40 guesses with the bonds half made, and refined the lowest, which it also tried at 24 other places. Another learned potential climbed from 32 copies of the lowest tops. DFT tried 2 of the lowest paths, and a lower one may exist. Moves between sites and conformers are taken to be faster than the step. One calculator jumped between all these structures, which is the likely cause of any warning on its trajectory's energy.", "known_errors": ["Against 15 barriers of small molecules on Ru, Rh, Ir and NiAl, derived from measurements (three are those of functionals that match molecular beams, one of them RPBE), the mean absolute error was 0.41 eV (46% of the mean size) in rev-vdW-DF2, 0.50 (55%) in r²SCAN+rVV10, 0.35 (39%) in optB88-vdW and 0.16 (18%) in RPBE. On average rev-vdW-DF2 put the 7 from the gas 0.56 eV (77%) too low, the 5 splittings on the surface 0.29 eV (31%) too low and the 3 recombinations 0.28 eV (22%) too high. In rev-vdW-DF2, 29 differences between them of over 0.2 eV (0.87 on average) were 58% off, and 86% had the right sign. So rev-vdW-DF2 missed our pass mark (0.2 eV and 25%, with differences under 50% off and 85% right in sign). RPBE met it. Trends between faces are barely tested. No measured case had a halogen, a precursor or a large ligand, or was on Mo or a silicide.", "A random 162 steps were searched again on PET-MAD alone, about three times as hard and from another seed. In rev-vdW-DF2 its top was over 0.1 eV lower (about 14% of a typical barrier) in 24, and that much higher in 11. Only 10 of the lower ones were converged saddles that lead to the products, and those were at most 0.5 eV lower.", "As a test of the program alone, VASP made r²SCAN+rVV10 single points on the same structures for 1099 steps of smaller fragments without spin. Its barriers differed from our DFT code's by a mean 0.004 eV (0.6% of their mean size), and by at most 0.03."], "outcome": "The top is a saddle that was converged on DFT's forces, with a negative curvature along its mode. DFT relaxations from its two sides gave the structures before and after it. Those could stop at 0.05 eV/Å, so either may be a shelf and no true minimum.", "top_above_the_reactants_eV": {"rev-vdW-DF2": 0.75, "r²SCAN+rVV10": 0.87, "optB88-vdW": 0.78, "RPBE": 0.74, "range": "0.13 eV, 17% of their mean size (0.12 eV without RPBE)"}, "reaction_energy_eV": {"rev-vdW-DF2": -0.4, "r²SCAN+rVV10": -0.49, "optB88-vdW": -0.34, "RPBE": -0.44, "range": "0.15 eV, 36% of their mean size (0.15 eV without RPBE)", "signs": "agree"}, "rates": {"about": "By transition-state theory, at kT/h over the highest in free energy of the top and the two sides, with no tunnelling, diffusion or count of equivalent paths. Where two fragments meet, a constant is per site, and is to be multiplied by both coverages. The adsorbate's atoms vibrate harmonically on a rigid slab, with imaginary modes and those under 50 cm⁻¹ raised to that, which understates the entropy of what is loosely bound.", "°C": [200, 300, 400], "forward": {"rev-vdW-DF2_zero_point_change_to_the_top_eV": -0.13, "rev-vdW-DF2_prefactor_over_the_top_at_300_°C_per_s": "3.0e+11", "log10_rate_constant_per_s": {"rev-vdW-DF2": [4.9, 6.0, 6.8], "r²SCAN+rVV10": [3.7, 5.0, 6.0], "optB88-vdW": [4.5, 5.7, 6.6], "RPBE": [5.0, 6.2, 6.9], "range": [1.3, 1.2, 0.9], "range_without_RPBE": [1.2, 1.0, 0.8]}}, "backward": {"rev-vdW-DF2_zero_point_change_to_the_top_eV": -0.11, "rev-vdW-DF2_prefactor_over_the_top_at_300_°C_per_s": "4.5e+12", "log10_rate_constant_per_s": {"rev-vdW-DF2": [1.6, 3.5, 4.9], "r²SCAN+rVV10": [-0.6, 1.7, 3.3], "optB88-vdW": [1.9, 3.8, 5.1], "RPBE": [1.3, 3.3, 4.7], "range": [2.5, 2.1, 1.8], "range_without_RPBE": [2.5, 2.1, 1.8]}}}, "in_rev-vdW-DF2": {"apart": {"NH3*": "N to 1 Al", "O*": "O to 2 Al and 1 Zr", "NH2*": "N to 2 Al", "OH*": "O to 2 Al"}, "along_the_path": {"before": {"eV_against_the_top_on_the_structures_mesh": -0.74, "parting_N1–H2_Å": 1.03, "forming_H2–O5_Å": 3.15, "bonded": "N to 1 Al; O to 2 Al"}, "top": {"eV_against_the_top_on_the_structures_mesh": 0.0, "parting_N1–H2_Å": 1.51, "forming_H2–O5_Å": 1.14, "bonded": "N to 1 Al; O to 2 Al"}, "after": {"eV_against_the_top_on_the_structures_mesh": -0.1, "parting_N1–H2_Å": 3.21, "forming_H2–O5_Å": 0.98, "bonded": "N to 1 Al; O to 2 Al"}}, "at_the_top": {"bonds_to_the_slab_Å": {"N1–Al(s)": [1.97], "O5–Al(s)": [1.85, 1.87]}, "own_bonds_Å": {"N1–H3": 1.03, "N1–H4": 1.03, "H2–O5": 1.14}, "bader_charge_e": -1.75, "bader_charges_e": {"N1": -1.38, "H2": 0.56, "H3": 0.33, "H4": 0.33, "O5": -1.59}, "work_function_eV": {"clean": 4.21, "with_it": 4.01}, "largest_move_of_a_slab_atom_Å": 0.46, "wavenumbers_cm-1": "552i 146 202 348 410 453 469 727 760 853 1283 1467 1509 3322 3404", "structure_Å": "N1 0.00 0.00 1.70; H2 0.58 -1.36 1.40; H3 -0.78 -0.12 2.36; H4 0.75 0.45 2.24; O5 1.18 -2.29 1.11; Al(s) -0.41 1.01 0.06; Al(s) 0.43 -3.67 0.09; Al(s) 2.54 -1.66 0.02"}}, "run_times": ["a search for a fragment's poses with the learned potential PET-MAD (88 atoms): 113 s on 16 vCPUs (Intel Xeon).", "a search for a step's saddles with the learned potential PET-MAD (89 atoms): 1,355 s on 16 vCPUs (AMD EPYC).", "rev-vdW-DF2 search for a saddle and its ends in our DFT code, with the learned potential PET-MAD choosing the steps (89 atoms): 569 s on 16 vCPUs (Intel Xeon).", "rev-vdW-DF2 relaxation of a slab in our DFT code (84 atoms): 34 s on 16 vCPUs (Intel Xeon).", "rev-vdW-DF2 single point on a slab in our DFT code, with a search for lower electronic states, 3 runs (84 to 89 atoms): 63 to 600 s each on 16 vCPUs (AMD EPYC, Intel Xeon).", "r²SCAN+rVV10 single point on a slab in our DFT code, with a search for lower electronic states, 2 runs (84 to 89 atoms): 99 to 253 s each on 16 vCPUs (AMD EPYC, Intel Xeon).", "optB88-vdW single point on a slab in our DFT code, with a search for lower electronic states, 2 runs (84 to 89 atoms): 56 to 58 s each on 16 vCPUs (AMD EPYC, Intel Xeon).", "RPBE single point on a slab in our DFT code, with a search for lower electronic states, 2 runs (84 to 89 atoms): 31 to 44 s each on 16 vCPUs (AMD EPYC, Intel Xeon).", "searches for saddles and their ends with a learned potential, and not DFT (89 atoms): 37 s on one shared H100.", "rev-vdW-DF2 force constants of an adsorbate by finite differences in our DFT code (89 atoms): 591 s on 16 vCPUs (AMD EPYC)."]}